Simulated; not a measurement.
{"formula": "Sc2Pd8Te", "space_group": "P4/mmm", "property": "Bader charges", "method": {"name": "r²SCAN, with Bader's analysis of the density", "program": "our DFT code", "known_error": "In our tests on over 100 crystals, our DFT code's and VASP's mean charges of an element differed by 0.01 e in the median, and by about 0.3 e at most, in perchlorates, where our DFT code's match a calculation with all the electrons."}, "notes": ["Sites are numbered by element in the order of the structure's list, and are given only where an element's atoms differ by 0.05 e or more.", "A Bader charge is not an oxidation state: in a salt it's usually smaller, and in an alloy it also counts how the atoms share the space.", "Our own script averages the atoms' charges, and gives any maximum of the density on a bond between two like atoms of a non-metal or metalloid to those atoms.", "Electrons between the atoms, as in an electride, count as an atom's unless the density has a maximum there.", "The values leave out spin–orbit coupling."], "values": {"mean_charges_e": {"Sc": 1.67, "Pd": -0.45, "Te": 0.27}, "charges_of_unlike_sites_e": {"Pd1": -0.59, "Pd2": -0.53, "Pd3": -0.35}, "mean_basin_volumes_Å3": {"Sc": 9.9, "Pd": 17.9, "Te": 20.9}}, "structure": {"cell": {"a": 4.027, "c": 11.342}, "sites": [["Sc", "2g", 0, 0, 0.3313], ["Pd", "2e", 0, 0.5, 0.5], ["Pd", "2h", 0.5, 0.5, 0.3272], ["Pd", "4i", 0, 0.5, 0.1559], ["Te", "1c", 0.5, 0.5, 0]], "relaxed_in": "r²SCAN", "starting_structure": "a calculated one, made by putting other elements into a structure from the Materials Project or the Crystallography Open Database and relaxing it with the learned potential PET-OMat"}, "ground_state": {"method": "r²SCAN", "program": "our DFT code", "energy_above_hull_meV_per_atom": 0, "magnetic_order": "none"}, "run_times": {"this_property": ["Our DFT code, r²SCAN single point with Bader charges (11 atoms, 432 k-points): 26 s on 4 vCPUs (AMD EPYC)."]}}